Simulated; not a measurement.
{"formula": "La2Pt4AgAs3", "space_group": "P-4m2", "property": "orbital make-up of the electronic states", "method": {"name": "r²SCAN, with Löwdin's projections of the states", "program": "our DFT code", "known_error": "In our tests on 61 crystals, our DFT code and VASP agreed within 0.05 eV on a centre and 1 point on a share nine times in ten, but another choice of orbitals often changes a share by 10 to 60% of itself, and typically moves a centre by 0.1 eV, or by 0.3 for an early metal's d and 0.7 for a metal's p."}, "notes": ["Our DFT code projects the states on free atoms' orbitals, made orthogonal by Löwdin's method, and our own script averages over energy, so counts and shares are approximate.", "A shell's centre is the mean energy of the middle 80% of its filled states, over all its element's atoms, and its marks are the means around their 10% and 90% points. Its count includes its share of the bonds, so a formally empty shell has one too.", "Energies are from the Fermi level, and states are counted down to −12 eV, or −17 for La 5d, As 4s and As 4p. A shell may have gaps between its marks, so its centre is a mean and needn't be a level. Weight in a distant band can pull a mark far out, and the centre too.", "Densities of states are of both spins, and are converged to about 5%, except beside narrow peaks and in dips. Those at the Fermi level are averaged over about 0.1 eV, so beside a steep edge they take in its tail.", "The rest of the states lies in shells that aren't named, such as most elements' outer s, or in no orbital, as between the atoms. Most metals' empty p shells aren't projected on, so their neighbours' counts and shares take in part of that weight.", "The d shell of La is wide enough to take in part of the neighbours' states, so its weight in the filled states and at the Fermi level can be too high.", "The f shell of La is empty in the free atom, so its count is mixed in from other states, and its weight in the filled states and at the Fermi level depends much on the projection.", "These states are calculated without spin–orbit coupling, which would split Pt 5d."], "values": {"filled_shells": {"La 5d": {"electrons_per_atom": 2.1, "centre_eV": -2.96, "lower_mark_eV": -8.2, "upper_mark_eV": -0.4}, "La 4f": {"electrons_per_atom": 0.2, "centre_eV": -2.13, "lower_mark_eV": -5.3, "upper_mark_eV": -0.2}, "Pt 5d": {"electrons_per_atom": 8.9, "centre_eV": -3.56, "lower_mark_eV": -5.7, "upper_mark_eV": -1.5}, "Ag 4d": {"electrons_per_atom": 9.8, "centre_eV": -5.07, "lower_mark_eV": -6.1, "upper_mark_eV": -2.7}, "As 4s": {"electrons_per_atom": 1.6, "centre_eV": -11.94, "lower_mark_eV": -12.7, "upper_mark_eV": -5.4}, "As 4p": {"electrons_per_atom": 3.6, "centre_eV": -4.46, "lower_mark_eV": -6.7, "upper_mark_eV": -0.8}}, "states_at_the_fermi_level_per_eV_per_atom": 0.49, "mean_states_per_eV_per_atom_in_ranges_from_the_fermi_level": {"−1.5 to 0 eV": 0.54, "−0.3 to 0 eV": 0.54, "0 to 0.3 eV": 0.39, "0 to 1.5 eV": 0.4}, "shares_at_the_fermi_level_percent": {"Pt 5d": 33, "As 4p": 25, "La 5d": 22, "La 4f": 4, "As 4s": 4, "Ag 4d": 1, "the rest": 12}, "states_at_the_fermi_level_per_eV_per_atom_of_its_element": {"La 5d": 0.53, "La 4f": 0.1, "Pt 5d": 0.4, "Ag 4d": 0.062, "As 4s": 0.062, "As 4p": 0.4}}, "structure": {"cell": {"a": 4.419, "c": 10.264}, "sites": [["La", "2g", 0, 0.5, 0.2434], ["Pt", "1a", 0, 0, 0], ["Pt", "1b", 0.5, 0.5, 0], ["Pt", "2g", 0, 0.5, 0.6385], ["Ag", "1c", 0.5, 0.5, 0.5], ["As", "1d", 0, 0, 0.5], ["As", "2g", 0, 0.5, 0.8739]], "relaxed_in": "r²SCAN", "starting_structure": "a calculated one from the Alexandria database"}, "ground_state": {"method": "r²SCAN", "program": "our DFT code", "energy_above_hull_meV_per_atom": 127, "magnetic_order": "none"}, "notes_on_the_results": {"notes": ["Within 1.5 eV of the Fermi level the density of states, per eV and atom and averaged over about 0.1 eV, is highest (0.70) at −1.05 eV. Within 1.5 eV of the Fermi level it is lowest (0.33) at +0.65 eV."]}, "run_times": {"this_property": ["Our DFT code, r²SCAN single point with density of states (10 atoms, 256 k-points, 1,575-point k-mesh for the density of states): 50 s on 16 vCPUs (Intel Xeon)."]}}